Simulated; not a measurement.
{"formula": "MnPt8Cu2", "space_group": "C2/m", "property": "magnetic ground state among collinear orders", "method": {"name": "r²SCAN", "program": "dft", "known_error": "On metals of V to Ni other than oxides and halides in our tests, it told rightly whether a magnet has a net moment or is an antiferromagnet in 82 of 96, made strong magnets' net moments 14% too large on average, and gave moments to 13 of 22 that have no magnetic order. Its competing phases and elements may have used any of our builds. Put on one zero, their energies agreed within 0.13 meV per atom in nine of ten, but about one magnetic run in fifty ended in another state."}, "notes": ["The moments are spins alone, and a site's is that within a sphere whose radius is about 0.4 of its atom's shortest bond.", "A label such as Pt1 counts that element's sites, in the structure's order.", "The values with spin–orbit coupling rest on a further run, with no atom moved and the spins started along c. All the others leave it out.", "Plain r²SCAN's moments in the antiferromagnetic metals that we tested were about right where the measured ones are large, but 1 to 2 μB too high where those are about 2 μB or less. Plain r²SCAN also gives moments, small or large, to many metals that have no magnetic order."], "caution": "Some of these results are doubtful; see the notes after them.", "values": {"magnetic_order": "antiferromagnetic", "kind_of_order_is_decided_in_this_method": true, "net_moment_μB_per_formula_unit": 0.0, "site_moments_μB": {"Mn": [4.04, -4.04], "Pt1": [0.08, -0.08], "Pt2": [0.05, -0.05], "Pt3": [0.12, -0.12], "Pt4": [0.07, -0.07]}, "with_spin_orbit": {"sizes_of_spin_moments_μB": {"Mn": 4.02}}, "without_it_on_the_same_k_points": {"sizes_of_spin_moments_μB": {"Mn": 4.04}}, "list_of_orders": [{"order": "the ground state's order (spins opposed in none of the Mn–Mn pairs at 3.88 Å, all at 6.16 Å and all at 7.24 Å)", "energy_meV_per_magnetic_atom": -27}, {"order": "spins opposed in none of the Mn–Mn pairs at 3.88 Å, all at 6.16 Å and none at 7.24 Å", "energy_meV_per_magnetic_atom": -19.8}, {"order": "spins opposed in none of the Mn–Mn pairs at 3.88 Å, none at 6.16 Å and all at 7.24 Å", "energy_meV_per_magnetic_atom": -16.1}, {"order": "parallel spins", "energy_meV_per_magnetic_atom": 0}, {"order": "spins opposed in all of the Mn–Mn pairs at 3.88 Å, none at 6.16 Å and half at 7.24 Å", "energy_meV_per_magnetic_atom": 2.6}]}, "structure": {"cell": {"a": 13.945, "b": 3.885, "c": 6.154, "beta": 105.84}, "sites": [["Mn", "2a", 0, 0, 0], ["Pt", "4i", 0.0958, 0, 0.4499], ["Pt", "4i", 0.1819, 0, 0.9148], ["Pt", "4i", 0.3621, 0, 0.812], ["Pt", "4i", 0.4523, 0, 0.2742], ["Cu", "4i", 0.2733, 0, 0.3657]], "relaxed_in": "r²SCAN", "starting_structure": "a calculated one from the Alexandria database"}, "ground_state": {"method": "r²SCAN", "program": "dft", "energy_above_hull_meV_per_atom": 38}, "notes_on_the_results": {"notes": ["By their coarse meshes of k-points, the list's energies can be several meV off.", "Spins are parallel out to 3.88 Å, and opposed in all of the Mn–Mn pairs at 6.15 Å and in all at 7.24 Å.", "This is the lowest state found from six collinear starts. The list's distances and energies, per Mn, are from rougher runs with fewer k-points, on the structure relaxed from parallel spins. With the two compared states relaxed and with the full k-points, this state lies 29 meV per Mn below parallel spins. The list leaves out further states, from +5.9 up."]}}